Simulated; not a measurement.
{"formula": "CoMoTeO6", "space_group": "P2_12_12", "property": "surface energy and band edges", "of": {"face": "(0 0 1)", "termination": "2 O, with Mo at 1.04 Å beneath it as cut"}, "method": {"name": "r²SCAN+U+rVV10 (U = 2.3 eV on Co and 2.7 eV on Mo) on a slab, with HSE06 for the band edges that are marked so", "program": "dft", "known_error": "Magnets with a gap are untested, and on ten faces of other crystals ionisation energies were on average 0.8 eV too low in r²SCAN and 0.4 eV off in HSE06, and up to 1.7 and 1.1 too low. No slab in those tests had a U."}, "notes": ["The slab was started in the crystal's magnetic order, and no other was tried at the face.", "Layers, chains or molecules can stay where the learned potential left them, with forces under the limit, so the outer atoms' moves are unsure.", "The moments are sizes, for each element's outermost atoms, however deep those lie. Each is within a sphere whose radius is about 0.4 of its atom's shortest bond, so a change in that bond at the face changes the value by that alone.", "The cut breaks no bond between nearest neighbours.", "In the slab's middle, the orbitals that have a U started from the crystal's own filling. Near its faces they went on from a thinner slab's, which had started from that too. The free atoms were slightly shaken. The outer ions' other fillings weren't searched, and one may lie lower.", "The slab is bare and stoichiometric. A learned potential (PET-OMat) chose its cut and starting positions, from which r²SCAN+U+rVV10 relaxed it, with its middle held. A reconstruction may have been missed.", "The values leave out spin–orbit coupling.", "The remaining notes are on the crystal's structure and ground state.", "In our tests on oxides, the gap in r²SCAN with a U missed measured ones by 0.5 eV on average, and was about as often too wide as too narrow.", "r²SCAN+U+rVV10 can choose the wrong magnetic order, or give one to a crystal that really has none."], "caution": "Some of these results are doubtful; see the notes after them.", "values": {"surface_energy_J_per_m2": 0.28, "cleavage_energy_meV_per_A2": 35.1, "ionisation_energy_eV": 7.58, "electron_affinity_eV": 4.86, "ionisation_energy_hse06_eV": 8.09, "electron_affinity_hse06_eV": 4.6, "gap_at_face_eV": 2.72, "tensile_surface_stress_averaged_over_directions_N_per_m": 0.1, "outer_atoms_move_out_from_slab_middle_A": {"O": 0.0}, "moment_within_spheres_of_topmost_atoms_μB": {"Co": 2.61}, "their_moment_within_spheres_in_the_crystal_μB": {"Co": 2.61}}, "structure": {"cell": {"a": 5.058, "b": 5.218, "c": 8.758}, "sites": [["Co", "2a", 0, 0, 0.0232], ["Mo", "2b", 0, 0.5, 0.6912], ["Te", "2b", 0, 0.5, 0.25], ["O", "4c", 0.1574, 0.7108, 0.5722], ["O", "4c", 0.2194, 0.3181, 0.1098], ["O", "4c", 0.2451, 0.8143, 0.2033]], "relaxed_in": "r²SCAN+U+rVV10 (U = 2.3 eV on Co and 2.7 eV on Mo)", "starting_structure": "a measured one from the Crystallography Open Database", "slab": {"atoms": 54, "thickness_A": 26.3, "surface_cell": {"a": 5.06, "b": 5.22, "gamma": 90.0}}}, "ground_state": {"method": "r²SCAN+U+rVV10", "program": "dft", "energy_above_hull_meV_per_atom": 12, "magnetic_order": "antiferromagnetic"}, "notes_on_the_results": {"notes": ["In HSE06 the crystal and the slab may have their open shells in different states, so its band edges are less sure."]}, "run_times": {"this_property": ["The learned potential PET-OMat, first guess at the structure, which DFT may not use (18 atoms): 8 s on 4 vCPUs (Intel Xeon).", "The learned potential PET-OMat, screening and relaxations of candidate slabs, 3 runs: from 2.4 min (at most 96 atoms, 1 face) to 5.5 min (at most 96 atoms, 12 faces) on 16 vCPUs, summing to 13 min.", "r²SCAN+U+rVV10 relaxation in a fixed cell, 6 runs (spin-polarised): from 32 s (18 atoms, 48 k-points, 6 steps) to 6.3 min (126 atoms, 4 k-points, cell with vacuum, 7 steps) on 16 vCPUs (AMD EPYC), summing to 17 min.", "r²SCAN+U+rVV10 single point, 8 runs (spin-polarised): from 13 s (18 atoms, 48 k-points) to 3.7 min (126 atoms, 8 k-points, cell with vacuum) on 16 vCPUs (AMD EPYC), summing to 10 min.", "r²SCAN+U+rVV10 single point with band energies, 2 runs (spin-polarised, cell with vacuum): 3.2 min (54 atoms, 16 k-points, bands at 38 k-points) and 11 min (126 atoms, 8 k-points, bands at 22 k-points) on 16 vCPUs (AMD EPYC).", "r²SCAN+U+rVV10 single point with band energies (18 atoms, 32 k-points, bands at 1 k-point, spin-polarised): 21 s on 4 vCPUs (AMD EPYC).", "HSE06 single point with band energies (18 atoms, 32 k-points, bands at 1 k-point, spin-polarised): 2.3 min on 16 vCPUs (Intel Xeon).", "HSE06 single point (36 atoms, 9 k-points, spin-polarised, cell with vacuum): 15 min on 16 vCPUs (AMD EPYC).", "HSE06 single point (90 atoms, 3 k-points, spin-polarised, cell with vacuum): 2.7 h on 32 vCPUs (AMD EPYC).", "Together these used 106 vCPU-hours.", "These runs were for 2 cuts of its faces together."]}}